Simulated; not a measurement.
{"formula": "AlP", "space_group": "F-43m", "property": "a dopant's or impurity's charge states, levels and formation energy", "of": {"defect": "I on P's site"}, "series": ["Guests on P's site in AlP (F-43m)", "I on P's site in different crystals"], "results": {"r²SCAN": {"method": {"name": "r²SCAN supercell at one k-point, searched from several starting structures in PBEsol, corrected for its size, and set against HSE06's band edges, with the energies of the states that are stable or nearly so from a larger supercell of 128 atoms", "program": "VASP 6.6.1 for the supercells and the alignment of the band edges, and our DFT code for the host's permittivities, gap in HSE06 and competing phases, with our own scripts for the search, the relaxations and the size correction", "known_error": "As it's run here, against 16 measured levels of s and p elements on a site (12 in Si or Ge), this method was 0.09 eV off on average, or 7% of the gap (34% at worst), where guessing mid-gap is 31% off. That passed our mark. It gave no value for 2 more. The tests of the method as it's run here weren't blind: the calculation, and our rules for which values count, were refined after results on those cases had been seen, though nothing was fitted to them. Formation energies were checked only for 8 interstitial 3d metals in Si, and were 0.43 eV (16%) from measured ones on average, and mostly too low.", "formation_energies": "They are VASP's, all raised by 0.01 eV, which is our DFT code's difference from it on single points at a charge of +2, each with its own elements. That is because VASP's PAW files here are lighter."}, "values": {"host_band_gap_in_HSE06_eV": 2.28, "stable_charges": [2, 1, 0], "further_charges_may_be_stable": true, "transition_levels": [{"charges": "+2/+1", "above_valence_band_eV": 1.89, "below_conduction_band_eV": 0.39}, {"charges": "+1/0", "above_valence_band_eV": 2.13, "below_conduction_band_eV": 0.15}], "formation_energy_with_fermi_level_at_valence_band_top_eV": {"+2": -0.82, "+1": 1.08, "0": 3.21}, "formation_energy_with_fermi_level_in_mid_gap_eV": 1.47, "growth_for_these_energies": {"favours_the_defect": "most", "chemical_potentials_from_elements_at_0_K_eV": {"I": -1.06, "P": -1.49}, "in_equilibrium_with": ["elemental Al", "I₂ gas at 1000 K and 1 bar"]}, "unpaired_electrons": {"+2": 0, "+1": 1, "0": 0}}, "bader_charges": {"method": "Bader's partition of r²SCAN's density in our DFT code, on VASP's structures and spins, in units of e. They are usually much smaller than formal charges.", "by_the_cell's_charge": {"+2": {"guest": -0.85, "atom_that_it_replaces": -2.21, "nearest_neighbours": [{"element": "Al", "count": 4, "mean_charge": 2.19, "in_the_perfect_crystal": 2.21}]}, "+1": {"guest": -0.84, "atom_that_it_replaces": -2.21, "nearest_neighbours": [{"element": "Al", "count": 4, "mean_charge": 2.13, "in_the_perfect_crystal": 2.21}]}, "0": {"guest": -0.84, "atom_that_it_replaces": -2.21, "nearest_neighbours": [{"element": "Al", "count": 3, "mean_charge": 2.18, "in_the_perfect_crystal": 2.21}]}}}, "second_code": {"method": "Our DFT code repeated the stable states in r²SCAN as single points on VASP's structures and spins, with its own PAW files and its own energies of the elements. It then searched each for a lower electronic state, with the spin free and the atoms held. The structures, the band edges, any change in a larger supercell and any hydrogen-like estimate are taken from the first calculation, so those aren't checked.", "levels_above_valence_band": {"(+2/+1)": {"VASP_eV": 1.89, "dft_eV": 1.89, "difference_as_percent_of_the_gap": -0.1}, "(+1/0)": {"VASP_eV": 2.13, "dft_eV": 2.13, "difference_as_percent_of_the_gap": -0.1}}, "formation_energy_from_the_elements_in_mid_gap": {"VASP_eV": 1.88, "dft_eV": 1.9, "difference_as_percent": 0.8}, "search_by_charge": {"+2": "It found no state more than 0.05 eV lower.", "+1": "It found no state more than 0.05 eV lower.", "0": "It found no state more than 0.05 eV lower."}}, "g0w0": {"method": "Our DFT code ran G₀W₀ from r²SCAN, without spin–orbit coupling, on the host's own cell, with a k-mesh of 4×4×4, and on the defect's closed shells, with the supercell's 54 sites and one k-point. A closed shell's quasiparticle gives the level with the atoms held, and our own code corrects that for the cell's size, taking its charge as a point. VASP's energy of the relaxation that follows is added where an electron leaves, and subtracted where one arrives. A level that takes several electrons at once is the mean of its steps. These levels weren't converged in the cell's size or checked against measurements, and a d or f level can depend strongly on the functional from which G₀W₀ starts.", "host's_gap_eV": 2.67, "levels": {"(+2/+1)": {"r²SCAN's_level_as_percent_of_HSE06's_gap": 83, "G₀W₀'s_level_above_its_valence_band_eV": 2.07, "as_percent_of_its_gap": 78, "steps": [{"from_charge": 2, "to_charge": 1, "G₀W₀'s_level_with_the_atoms_held_eV": 2.22, "r²SCAN's_relaxation_energy_eV": 0.15}]}, "(+1/0)": {"r²SCAN's_level_as_percent_of_HSE06's_gap": 93, "G₀W₀'s_level_above_its_valence_band_eV": 2.3, "as_percent_of_its_gap": 86, "steps": [{"from_charge": 0, "to_charge": 1, "G₀W₀'s_level_with_the_atoms_held_eV": 2.11, "r²SCAN's_relaxation_energy_eV": 0.18, "change_in_a_larger_supercell_eV": 0.01}]}}}}, "HSE06": {"method": {"name": "HSE06 supercell at one k-point, with the atoms relaxed from where r²SCAN left them after a search in PBEsol, and corrected for its size, with r²SCAN's changes of energy in a larger supercell of 128 atoms", "program": "Our DFT code, after the semilocal runs in VASP 6.6.1, with our own scripts for the search, the relaxations and the size correction", "known_error": "As it's run here, against 18 measured levels of s and p elements on a site (13 in Si or Ge), this method was 0.08 eV off on average, or 9% of the gap (36% at worst), and mostly too high, where guessing mid-gap is 32% off. That passed our mark. The tests of the method as it's run here weren't blind: the calculation, and our rules for which values count, were refined after results on those cases had been seen, though nothing was fitted to them."}, "values": {"host_band_gap_eV": 2.28, "stable_charges": [2, 1, 0], "further_charges_may_be_stable": true, "transition_levels": [{"charges": "+2/+1", "above_valence_band_eV": 1.9, "below_conduction_band_eV": 0.38}, {"charges": "+1/0", "above_valence_band_eV": 2.11, "below_conduction_band_eV": 0.17}]}}, "DD-RSH-CAM": {"method": {"name": "DD-RSH-CAM supercell at one k-point, with the atoms relaxed from where r²SCAN left them after a search in PBEsol, and corrected for its size, with r²SCAN's changes of energy in a larger supercell of 128 atoms", "program": "Our DFT code, after the semilocal runs in VASP 6.6.1, with our own scripts for the search, the relaxations and the size correction", "known_error": "As it's run here, against 16 measured levels of s and p elements on a site (13 in Si or Ge), this method was 0.10 eV off on average, or 10% of the gap (42% at worst), and mostly too high, where guessing mid-gap is 31% off. That passed our mark. It gave no value for 2 more. The tests of the method as it's run here weren't blind: the calculation, and our rules for which values count, were refined after results on those cases had been seen, though nothing was fitted to them."}, "values": {"host_band_gap_eV": 2.49, "stable_charges": [2, 1, 0], "further_charges_may_be_stable": true, "transition_levels": [{"charges": "+2/+1", "above_valence_band_eV": 1.99, "below_conduction_band_eV": 0.5}, {"charges": "+1/0", "above_valence_band_eV": 2.21, "below_conduction_band_eV": 0.28}]}}}, "formation_energy_from_the_elements_in_mid_gap": {"about": "The guest comes from its element at 0 K, and any atom that it replaces returns to its own, so no compound limits their chemical potentials. The Fermi level is in the middle of HSE06's gap, and each method has its own lowest charge there. The elements have r²SCAN's structures and magnetic orders in each method, but for weak moments and moves worth under 0.05 eV, and any change that r²SCAN found in a larger supercell is added in each. Unless it's noted otherwise, the r²SCAN and rev-vdW-DF2 values are VASP's, shifted by our DFT code's difference from it on single points in r²SCAN. The HSE06 value comes from the same code and supercells as its levels, with no dispersion forces. The rev-vdW-DF2 value comes from single points in VASP on r²SCAN's structures and spins, at each charge within 0.5 eV of the lowest in r²SCAN. HSE06's and rev-vdW-DF2's formation energies haven't been checked against measurements.", "r²SCAN": {"program": "VASP, shifted towards our DFT code", "charge": 2, "energy_eV": 1.9}, "HSE06": {"program": "our DFT code", "charge": 2, "energy_eV": 1.85, "by_charge_with_fermi_level_at_valence_band_top_eV": {"+2": -0.44, "+1": 1.46, "0": 3.57}}, "rev-vdW-DF2": {"program": "VASP, shifted towards our DFT code", "charge": 2, "energy_eV": 1.89}, "agreement": {"on_the_sign": "they agree", "spread_eV": 0.05, "spread_as_percent_of_the_mean_size": 3}}, "explaining_quantities": {"about": "These are for the first supercell, and the charges that came out stable, except those whose energy is only an estimate. Each functional relaxes from the last one's structure, and stops once it's predicted to gain under 8 meV more (16 in r²SCAN, after its first step), so distances may be a few hundredths of an Å off its own minimum, or still the last one's. One k-point can split bonds that should be equal, by as much as 6% for a soft centre in a narrow gap, and so a splitting of that size doesn't show a real distortion. A guest's move off its site may be false too. Orbitals are Kohn–Sham ones at the supercell's one k-point, which misses the band edges, and count from that functional's own valence-band top with no correction for the cell's charge, so they aren't transition levels. The nearest atoms needn't all be bonded.", "host_band_edges_on_r²SCAN's_structure_with_the_mean_potentials_aligned": {"r²SCAN": {"valence_band_top_eV": 0.0, "conduction_band_bottom_eV": 1.93}, "HSE06": {"valence_band_top_eV": -0.3, "conduction_band_bottom_eV": 1.98}}, "host_static_permittivity_in_r²SCAN_principal_values": [9.5, 9.5, 9.5], "r²SCAN": {"moments_and_shares": "within VASP's atomic spheres", "nearest_atoms_of_the_replaced_atom_Å": {"Al": [2.37, 2.37, 2.37, 2.37]}, "by_charge": {"+2": {"no_atom_moved_in_this_functional": true, "nearest_atoms_Å": {"Al": [2.77, 2.77, 2.78, 2.78]}, "guest_off_its_site_Å": 0.03, "largest_move_of_a_host_atom_Å": 0.41, "the_cell's_moment_μB": 0, "highest_filled_orbital": {"eV": -0.21, "percent_on_the_guest": 1}, "lowest_empty_orbital": {"eV": 2.17, "percent_on_the_guest": 7}}, "+1": {"nearest_atoms_Å": {"Al": [2.75, 2.75, 2.77, 3.07]}, "guest_off_its_site_Å": 0.1, "largest_move_of_a_host_atom_Å": 0.79, "the_cell's_moment_μB": 1, "moment_on_the_guest_μB": 0.0, "highest_filled_orbital": {"eV": 1.71, "percent_on_the_guest": 4}, "lowest_empty_orbital": {"eV": 2.21, "percent_on_the_guest": 6}}, "0": {"nearest_atoms_Å": {"Al": [2.73, 2.73, 2.74, 3.45]}, "guest_off_its_site_Å": 0.1, "largest_move_of_a_host_atom_Å": 1.17, "the_cell's_moment_μB": 0, "highest_filled_orbital": {"eV": 1.67, "percent_on_the_guest": 2}, "lowest_empty_orbital": {"eV": 2.39, "percent_on_the_guest": 7}}}}, "HSE06": {"moments_and_shares": "Hirshfeld's and Voronoi's, in our DFT code", "nearest_atoms_of_the_replaced_atom_Å": {"Al": [2.37, 2.37, 2.37, 2.37]}, "by_charge": {"+2": {"no_atom_moved_in_this_functional": true, "nearest_atoms_Å": {"Al": [2.77, 2.77, 2.78, 2.78]}, "guest_off_its_site_Å": 0.03, "largest_move_of_a_host_atom_Å": 0.41, "the_cell's_moment_μB": 0, "highest_filled_orbital": {"eV": -0.26, "percent_on_the_guest": 1}, "lowest_empty_orbital": {"eV": 2.55, "percent_on_the_guest": 2}}, "+1": {"nearest_atoms_Å": {"Al": [2.75, 2.76, 2.76, 3.06]}, "guest_off_its_site_Å": 0.14, "largest_move_of_a_host_atom_Å": 0.82, "the_cell's_moment_μB": 1, "moment_on_the_guest_μB": 0.01, "highest_filled_orbital": {"eV": 1.91, "percent_on_the_guest": 1}, "lowest_empty_orbital": {"eV": 2.6, "percent_on_the_guest": 2}}, "0": {"nearest_atoms_Å": {"Al": [2.74, 2.74, 2.75, 3.4]}, "guest_off_its_site_Å": 0.15, "largest_move_of_a_host_atom_Å": 1.17, "the_cell's_moment_μB": 0, "highest_filled_orbital": {"eV": 1.81, "percent_on_the_guest": 1}, "lowest_empty_orbital": {"eV": 2.78, "percent_on_the_guest": 2}}}}, "DD-RSH-CAM": {"moments_and_shares": "Hirshfeld's and Voronoi's, in our DFT code", "nearest_atoms_of_the_replaced_atom_Å": {"Al": [2.37, 2.37, 2.37, 2.37]}, "by_charge": {"+2": {"nearest_atoms_Å": {"Al": [2.76, 2.76, 2.77, 2.77]}, "guest_off_its_site_Å": 0.02, "largest_move_of_a_host_atom_Å": 0.4, "the_cell's_moment_μB": 0, "highest_filled_orbital": {"eV": -0.27, "percent_on_the_guest": 1}, "lowest_empty_orbital": {"eV": 2.77, "percent_on_the_guest": 2}}, "+1": {"nearest_atoms_Å": {"Al": [2.75, 2.76, 2.76, 3.05]}, "guest_off_its_site_Å": 0.14, "largest_move_of_a_host_atom_Å": 0.81, "the_cell's_moment_μB": 1, "moment_on_the_guest_μB": 0.01, "highest_filled_orbital": {"eV": 1.9, "percent_on_the_guest": 1}, "lowest_empty_orbital": {"eV": 2.81, "percent_on_the_guest": 2}}, "0": {"nearest_atoms_Å": {"Al": [2.73, 2.74, 2.75, 3.39]}, "guest_off_its_site_Å": 0.15, "largest_move_of_a_host_atom_Å": 1.17, "the_cell's_moment_μB": 0, "highest_filled_orbital": {"eV": 1.8, "percent_on_the_guest": 1}, "lowest_empty_orbital": {"eV": 2.99, "percent_on_the_guest": 2}}}}}, "structure": {"host": {"relaxed_in": "r²SCAN", "relaxed_by": "our DFT code", "cell": {"a": 5.478}, "sites": [["Al", "4a", 0, 0, 0], ["P", "4c", 0.25, 0.25, 0.25]], "starting_structure": "a measured one from the Crystallography Open Database"}, "defect_in_r²SCAN": {"supercell_vectors_Å": [[-8.218, 0.0, 8.218], [0.0, 8.218, 8.218], [-8.218, 8.218, 0.0]], "the_16_nearest_atoms_from_the_guest_by_charge_Å": {"+2": [["Al", 1.61, -1.58, 1.61], ["Al", -1.61, -1.57, -1.61], ["Al", -1.6, 1.63, 1.59], ["Al", 1.59, 1.63, -1.6], ["P", -0.03, -2.74, 2.76], ["P", -2.76, -2.74, 0.03], ["P", 2.76, -2.74, -0.03], ["P", 0.03, -2.73, -2.76], ["P", -2.76, 0.0, 2.76], ["P", 2.76, 0.0, -2.76], ["P", 2.76, 0.07, 2.77], ["P", -2.77, 0.07, -2.77], ["P", 0.04, 2.79, 2.76], ["P", 2.76, 2.79, 0.04], ["P", -2.77, 2.8, -0.05], ["P", -0.05, 2.8, -2.77]], "+1": [["Al", 1.62, 1.62, -1.51], ["Al", -1.51, 1.63, 1.63], ["Al", 1.64, -1.51, 1.63], ["Al", -1.77, -1.77, -1.77], ["P", -2.71, 0.12, -2.72], ["P", -2.73, -2.72, 0.11], ["P", 0.11, -2.72, -2.73], ["P", -2.7, 0.04, 2.81], ["P", -2.7, 2.81, 0.03], ["P", 2.82, 0.04, -2.7], ["P", 0.04, -2.7, 2.81], ["P", 0.03, 2.81, -2.71], ["P", 2.81, -2.71, 0.04], ["P", 2.81, 2.81, 0.08], ["P", 0.08, 2.81, 2.82], ["P", 2.83, 0.06, 2.84]], "0": [["Al", 1.6, 1.63, -1.49], ["Al", -1.49, 1.63, 1.61], ["Al", 1.63, -1.48, 1.64], ["Al", -1.99, -1.98, -1.99], ["P", -2.7, 0.14, -2.7], ["P", -2.74, -2.7, 0.11], ["P", 0.11, -2.7, -2.74], ["P", 2.8, -2.69, 0.04], ["P", 0.03, -2.69, 2.8], ["P", -2.71, 0.06, 2.8], ["P", 2.8, 0.06, -2.71], ["P", -2.71, 2.82, 0.03], ["P", 0.02, 2.82, -2.71], ["P", 2.81, 2.83, 0.07], ["P", 0.07, 2.83, 2.82], ["P", 2.86, 0.05, 2.87]]}}}, "notes": {"on all the methods": ["Charges from +2 to 0 were calculated, in a supercell of 54 atoms whose images lie 11.6 Å apart. There, at one mean-value k-point, away from Γ, VASP relaxed 42 defect structures with PBEsol, and then, with r²SCAN, the best at each charge that the defect held. A relaxation stops, often at its first step in the second functional, once it is predicted to gain under 4 meV more in the first or 8 meV in the second (16 after its first step), and that gain is counted. One that runs out of steps may have up to 50 meV left. The size correction (after Kumagai and Oba) uses a static permittivity of 9.5. Of the structures in PBEsol, 28 began from random distortions, at charges of +2, +1 and 0. Where PBEsol left other forms near the best there, the lowest few were relaxed in r²SCAN too. Last, one in PBEsol began from the best structure of a nearby charge. That stage, with its finds carried to nearby charges, lowered the first supercell's own state by 0.11 eV at +1.", "No run was made at a negative charge, since the search stops where PBEsol shows no level of the defect's own for more electrons, so such a state isn't ruled out.", "Only the nearest neighbours are listed, so longer bonds may be left out.", "Every value leaves out spin–orbit coupling, which in r²SCAN narrows the host's gap by 0.02 eV (1%).", "The host was relaxed with its symmetry kept. On a coarser k-mesh that both codes took, VASP's gap with the supercell's PAW files differs from our DFT code's in HSE06 by +0.004 eV (+0.2%), and in DD-RSH-CAM by +0.014 eV (+0.6%).", "DD-RSH-CAM's share of exact exchange comes from the electronic permittivity in r²SCAN, and wasn't made self-consistent. Fitted to the screening in the random-phase approximation on r²SCAN's bands, its inverse range is 1.23 Å⁻¹.", "The search can still miss a lower structure. In 91 settled defects of a random sample, twelve further random starting structures at each charge that they held lowered the least energy at some Fermi level by over 0.1 eV in 11, in r²SCAN's first supercell. The median of those falls was 0.4 eV (17% of the gap), and the largest 1.9 eV. Counting unstable charges too, 27 of 424 states fell by over 0.1 eV. This record's values include no such further random structures.", "At a charge of +1, the stage with random starts replaced the search's earlier state, for a gain of under 0.5 eV. That earlier state didn't go on to any larger supercell or hybrid, where it could be the lower. ", "To scale any error here, 0.1 eV is 4.4% of this crystal's gap in HSE06. The tests and other runs of ours that the methods' notes cite mostly used earlier builds of the programs."], "on r²SCAN": ["Unless it is said below, a deep level stays put while those edges move, so its depth changes by that edge's shift.", "With r²SCAN, VASP also relaxed the states that are stable or nearly so in a larger supercell, of 128 atoms whose images lie 15.5 Å apart, and corrected them likewise. That changed their energies by −0.05 eV at +2, −0.04 eV at +1 and −0.03 eV at 0. The results include those changes, while the structures and the relaxation that follows a capture are the first cell's. Any other charge takes the change of the nearest one that was repeated.", "At a charge of +2, it has 4 Al at 2.78 Å, where P had 4 Al at 2.37 Å. At a charge of +1, with one unpaired electron and 34% of the atoms' spin on one Al, it has 4 Al at 2.75 to 3.07 Å, where P had 4 Al at 2.37 Å, and one Al atom has moved 0.8 Å away from the defect's site. At a charge of 0, it has 3 Al at 2.74 Å, where P had 4 Al at 2.37 Å (of which 1 Al is now 3.45 Å away), and one Al atom has moved 1.2 Å away from the defect's site.", "By the forces that set off that motion, the phonons' mean energy is 33 meV, and so the Huang–Rhys factor is 9.6. That makes the band 0.24 eV wide at half its height in the cold, and 0.32 eV at 300 K. The two states' parabolas cross 2.0 eV up, which is the classical barrier to capture without light. Any error in HSE06's gap passes into these energies. Stiff modes rule the phonons' mean energy, so the Huang–Rhys factor is a lower bound. In our tests of an earlier version of this method in GaN, emission peaks were 0.15 to 0.9 eV too low, or 4 to 26% of its gap.", "I₂ is taken as no richer than at 1000 K and 1 bar, and all else is at 0 K. With the Fermi level less than 0.41 eV above the valence-band top its energy is below zero, so it would form until it had pushed the Fermi level back.", "The supercell's shape and volume were held, and the strain around this I reaches its images, so the formation energies may be too high or too low.", "The charge +1 is stable by only 0.12 eV, which is within this method's error, so it may not be stable at all.", "The chemical potentials rest on energies at 0 K in r²SCAN, by our DFT code, of the elements, the host and any competing phases, each relaxed within its symmetry and searched for lower magnetic states in small cells. Those phases were picked from lists of known and predicted crystals by earlier calculations and learned potentials' estimates, so one may have been missed. Unmeasured cells that seem to be only the host with a little of the guest weren't counted."], "on HSE06": ["Our DFT code then relaxed the perfect cell and three of the defect's structures in HSE06, on the same lattice. The perfect cell's atoms hardly moved. The valence-band top is the perfect cell's highest level, moved by HSE06's step from its k-point to the true top, and the gap of 2.3 eV is HSE06's by our DFT code.", "At each structure's end our DFT code searched for a lower electronic state, with the net spin free. The atoms were held in that search, so it can miss a state that is lower only once they have moved. For the states that count it found none more than 0.03 eV lower.", "With r²SCAN, VASP also relaxed the states that are stable or nearly so in a larger supercell, of 128 atoms whose images lie 15.5 Å apart, and corrected them likewise. That changed their energies by −0.05 eV at +2, −0.04 eV at +1 and −0.03 eV at 0. HSE06 wasn't run in that cell, and its energies at those charges are given the same changes. Any other charge takes the change of the nearest one that was repeated.", "As the Fermi level rises through the gap, the defect's charge goes from +2 to +1, then 0. (+2/+1) lies 1.90 eV above the valence-band top and 0.38 eV below the conduction-band bottom. (+1/0) lies 2.11 eV above the valence-band top and 0.17 eV below the conduction-band bottom. No negative state was found to be stable in the gap.", "At a charge of +2, it has 4 Al at 2.78 Å, where P had 4 Al at 2.37 Å. At a charge of +1, with one unpaired electron, it has 4 Al at 2.75 to 3.06 Å, where P had 4 Al at 2.37 Å, and one Al atom has moved 0.8 Å away from the defect's site. At a charge of 0, it has 3 Al at 2.74 Å, where P had 4 Al at 2.37 Å (of which 1 Al is now 3.40 Å away), and one Al atom has moved 1.2 Å away from the defect's site.", "The defect's own relaxation in HSE06 gained 0.00 eV at +2, 0.01 eV at +1 and 0.01 eV at 0.", "At a charge of +1 the defect can capture a hole from the valence-band top, which frees 1.90 eV. By the forces that set off that motion, the phonons' mean energy is 32 meV, and so the Huang–Rhys factor is 10. That makes the band 0.24 eV wide at half its height in the cold, and 0.32 eV at 300 K. The two states' parabolas cross 1.9 eV up, which is the classical barrier to capture without light. Any error in HSE06's gap passes into these energies. Stiff modes rule the phonons' mean energy, so the Huang–Rhys factor is a lower bound. This hybrid's light, as it's calculated here, wasn't checked against measurement.", "The charge +1 is stable by only 0.10 eV, which is within this method's error, so it may not be stable at all."], "on DD-RSH-CAM": ["Our DFT code then relaxed the perfect cell and three of the defect's structures in DD-RSH-CAM, on the same lattice. The perfect cell's atoms hardly moved. The valence-band top is the perfect cell's highest level, moved by DD-RSH-CAM's step from its k-point to the true top, and the gap of 2.5 eV is DD-RSH-CAM's by our DFT code. DD-RSH-CAM's share of exact exchange falls from 100% at short range to 14% at long range, which is the inverse of the crystal's electronic permittivity, and is half way between at 0.4 Å.", "At each structure's end our DFT code searched for a lower electronic state, with the net spin free. The atoms were held in that search, so it can miss a state that is lower only once they have moved. For the states that count it found none more than 0.03 eV lower.", "With r²SCAN, VASP also relaxed the states that are stable or nearly so in a larger supercell, of 128 atoms whose images lie 15.5 Å apart, and corrected them likewise. That changed their energies by −0.05 eV at +2, −0.04 eV at +1 and −0.03 eV at 0. DD-RSH-CAM wasn't run in that cell, and its energies at those charges are given the same changes. Any other charge takes the change of the nearest one that was repeated.", "No negative state was found to be stable in the gap.", "That puts (+2/+1) 0.39 eV and (+1/0) 0.15 eV below HSE06's conduction-band bottom.", "At a charge of +2, it has 4 Al at 2.77 Å, where P had 4 Al at 2.37 Å. At a charge of +1, with one unpaired electron, it has 4 Al at 2.75 to 3.05 Å, where P had 4 Al at 2.37 Å, and one Al atom has moved 0.8 Å away from the defect's site. At a charge of 0, it has 3 Al at 2.74 Å, where P had 4 Al at 2.37 Å (of which 1 Al is now 3.39 Å away), and one Al atom has moved 1.2 Å away from the defect's site.", "The defect's own relaxation in DD-RSH-CAM gained 0.00 eV at +2, 0.01 eV at +1 and 0.01 eV at 0.", "By the forces that set off that motion, the phonons' mean energy is 32 meV, and so the Huang–Rhys factor is 9.4. That makes the band 0.23 eV wide at half its height in the cold, and 0.31 eV at 300 K. The two states' parabolas cross 2.4 eV up, which is the classical barrier to capture without light. Any error in DD-RSH-CAM's gap passes into these energies. Stiff modes rule the phonons' mean energy, so the Huang–Rhys factor is a lower bound. This hybrid's light, as it's calculated here, wasn't checked against measurement.", "The charge +1 is stable by only 0.11 eV, which is within this method's error, so it may not be stable at all."]}, "run_times": ["HSE06 single point, with a search for lower states, in our DFT code, 2 runs (54 atoms): 41 to 66 s each on 8 vCPUs (AMD EPYC, Intel Xeon).", "HSE06 relaxation, with a search for lower states, in our DFT code, 4 runs (54 atoms): 26 to 153 s each on 8 vCPUs (AMD EPYC, Intel Xeon).", "HSE06 band edges of the host in our DFT code (2 atoms): 4 s on 16 vCPUs (AMD EPYC).", "DD-RSH-CAM single point, with a search for lower states, in our DFT code, 2 runs (54 atoms): 87 to 91 s each on 8 vCPUs (AMD EPYC, Intel Xeon).", "DD-RSH-CAM relaxation, with a search for lower states, in our DFT code, 4 runs (54 atoms): 34 to 140 s each on 8 vCPUs (AMD EPYC).", "DD-RSH-CAM band edges of the host in our DFT code (2 atoms): 5 s on 16 vCPUs (AMD EPYC).", "HSE06 single point of a reference in our DFT code, 2 runs (4 atoms): 9 to 17 s each on 8 vCPUs (AMD EPYC).", "r²SCAN single point, with a search for lower states, in our DFT code, 4 runs (54 atoms): 24 to 75 s each on 8 vCPUs (AMD EPYC, Intel Xeon).", "r²SCAN single point of a reference in our DFT code, 2 runs (4 atoms): 3 s each on 8 vCPUs (AMD EPYC).", "G₀W₀ of the host in our DFT code (2 atoms): 8 s on 16 vCPUs (Intel Xeon).", "G₀W₀ of a doped supercell in our DFT code, 2 runs (54 atoms): 66 to 72 s each on 16 vCPUs (Intel Xeon)."]}